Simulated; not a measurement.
{"formula": "Na5V3F14", "space_group": "Cccm", "property": "refractive index and optical absorption", "method": {"name": "r²SCAN+U by independent particles, moved to HSE06's gap, without excitons, local fields, phonons or spin–orbit coupling", "program": "dft", "known_error": "We have no test on magnets, and in our tests on 54 other crystals with direct gaps over 1.2 eV, it missed the refractive index measured below the gap by 3% on average."}, "notes": ["The onsets share the error of HSE06's gap. In our tests on 44 magnetic insulators of 3d metals, HSE06 missed the measured gap, mostly an edge of absorption, by 0.7 eV on average, and was usually too wide.", "Coordinates of k are in the reciprocal axes of the conventional cell.", "The remaining notes are on the crystal's structure and ground state.", "The crystal's structure is within 0.1 Å of space group P4/mnc.", "In our tests on five chlorides and bromides, the gap in r²SCAN with a U was up to 1.5 eV too narrow. We have tested no fluoride, whose gap may be several eV too narrow.", "r²SCAN+U can choose the wrong magnetic order, or give one to a crystal that really has none.", "With a U, an order of the d orbitals can distort a crystal far more than it really does."], "caution": "Some of these results are doubtful; see the notes after them.", "structure": {"cell": {"a": 10.284, "b": 10.331, "c": 10.342}, "sites": [["Na", "4e", 0.25, 0.25, 0], ["Na", "8g", 0.2199, 0, 0.25], ["Na", "8h", 0, 0.2786, 0.25], ["V", "4c", 0, 0, 0], ["V", "4d", 0, 0.5, 0], ["V", "4f", 0.25, 0.75, 0], ["F", "8k", 0.25, 0.25, 0.3156], ["F", "8l", 0.0789, 0.6767, 0], ["F", "8l", 0.1778, 0.9256, 0], ["F", "16m", 0.0711, 0.1141, 0.1282], ["F", "16m", 0.1125, 0.4274, 0.1283]], "relaxed_in": "r²SCAN+U (U = 1 eV on V)", "starting_structure": "a calculated one from the Materials Cloud three-dimensional crystals database, as copied in the data set Massive Atomic Diversity"}, "values": {"refractive_index_at_long_wavelengths": 1.46, "electronic_permittivity": 2.12, "refractive_index_at_589_nm": 1.47, "refractive_index_at_589_nm_by_polarisation": {"along a": 1.47, "along b": 1.46, "along c": 1.48}, "birefringence_at_long_wavelengths": 0.019, "birefringence_at_589_nm": 0.018, "abbe_number": 53, "onset_of_direct_absorption_at_1_per_μm_eV": 3.86, "onset_above_band_gap_eV": 0.26, "onset_of_direct_absorption_at_10_per_μm_eV": 3.9, "direct_absorption_at_589_nm_per_μm": 0, "efficiency_of_an_ideal_solar_cell_0.5_μm_thick_by_direct_absorption_percent": 0.1}, "ground_state": {"method": "r²SCAN+U", "program": "dft", "energy_above_hull_meV_per_atom": 10, "magnetic_order": "antiferromagnetic", "kind_of_order_is_decided_in_this_method": false}, "notes_on_the_results": {"notes": ["Every transition is moved up by 1.83 eV, which makes the least direct gap 3.62 eV, as in HSE06. The band gap in HSE06 is 3.60 eV, and without phonons nothing is absorbed between the two.", "The transition across r²SCAN+U's least direct gap, at the zone-boundary point k = (0, 1, 0.5), is forbidden or nearly so: its Kane energy 2|p|²/m is under 0.01 eV. No transition at that point up to 3.0 eV higher has a mean Kane energy of 1 eV.", "Some polarisation reaches 1 per μm at 3.86 eV, but from 4.00 to 5.50 eV none does, and only at 7.20 eV do they all. By axis, it is first reached at 3.86 eV along a, 3.86 eV along b and 7.20 eV along c. In between, the strongest absorption falls back to 0.00 per μm, at 4.40 eV.", "Up to 11 eV, the mean ε₂, smoothed by 0.1 eV, has 5 peaks, of which the lowest in energy and the most prominent are 0.30 at 3.9 eV, 0.19 at 6.5 eV, 0.88 at 7.7 eV and 2.6 at 10.5 eV.", "The shift exceeds the gap that it corrects, so the strength of the absorption near the edge is uncertain. Where that absorption is strong, the index is uncertain too, even at long wavelengths. In a magnet one shift for all transitions is crude, and those within an ion's own shell, which colour many such crystals, are missing.", "A weaker band lies below the main absorption, and the onset at 1 per μm may be either's.", "The remaining notes are on the crystal's structure and ground state.", "The crystal's relaxation began in space group P4/mnc with 44 atoms in the primitive cell, and didn't keep that symmetry.", "The magnetic order is undecided, since the lowest states are too close to rank with confidence."]}, "run_times": {"this_property": ["HSE06 single point with band energies (44 atoms, 16 k-points, bands at 3 k-points, spin-polarised): 93 s on 32 vCPUs (AMD EPYC).", "r²SCAN+U single point with independent-particle optics (44 atoms, 72 k-points, 36-point k-mesh for the optics, 334 bands, k·p interpolation between the k-points, spin-polarised): 1.9 min on 16 vCPUs (AMD EPYC).", "r²SCAN+U single point with independent-particle optics (44 atoms, 72 k-points, 1 k-point for the optics, 91 empty bands, spin-polarised): 2.5 min on 16 vCPUs (AMD EPYC).", "Together these used 2.0 vCPU-hours."]}}